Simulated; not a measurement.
{"formula": "Cr8Fe", "space_group": "I4/mmm", "property": "electric field gradients and quadrupole couplings", "method": {"name": "r²SCAN", "program": "dft", "known_error": "In our tests on 74 crystals, none a known magnet or with a U, 83 quadrupole couplings lay typically 10% from the measured ones, but small ones can be far off, and in four salts with nearly degenerate d orbitals Fe's Mössbauer splittings were mostly 1.6 to 3 times too large."}, "notes": ["The gradients are for atoms at rest. Vzz is the tensor's principal value of largest size. A coupling is the size of eQVzz/h, for the isotope's tabulated quadrupole moment Q (Stone, IAEA, INDC(NDS)-0833, 2021). A site's number counts its element's sites in the structure's order.", "The gradients are those of the magnetic state, whose order, uneven filling of the orbitals or slight distortion can give a site a gradient or an asymmetry that the structure's symmetry forbids. Where it makes a site's atoms differ, the largest is given. An NQR line leaves out the hyperfine field of that order, which would split it.", "The remaining notes are on the crystal's structure and ground state.", "r²SCAN puts the magnetic metals Cr, Fe and Co too low in energy beside many of their compounds, so one that has been made can seem unstable, most of all where that element is among its competing phases.", "r²SCAN can give a metal moments that are too large, or that the real one lacks, and can choose the wrong order."], "caution": "Some of these results are doubtful; see the notes after them.", "values": {"sites": {"Cr1": {"Vzz_1e21_V_per_m2": -0.39, "asymmetry": 0.83, "Vzz_axis": "at right angles to c", "isotope": "53Cr", "quadrupole_coupling_size_MHz": 1.43, "highest_NQR_line_MHz": 0.793}, "Cr2": {"Vzz_1e21_V_per_m2": 0.29, "asymmetry": 0.5, "Vzz_axis": "at right angles to c", "isotope": "53Cr", "quadrupole_coupling_size_MHz": 1.06, "highest_NQR_line_MHz": 0.553}, "Fe": {"Vzz_1e21_V_per_m2": 0.44, "asymmetry": 0.0}}}, "structure": {"cell": {"a": 8.792, "c": 2.95}, "sites": [["Cr", "8h", 0.3348, 0.3348, 0], ["Cr", "8i", 0.3307, 0, 0], ["Fe", "2a", 0, 0, 0]], "relaxed_in": "r²SCAN", "starting_structure": "a calculated one from the Alexandria database"}, "ground_state": {"method": "r²SCAN", "program": "dft", "energy_above_hull_meV_per_atom": 96, "magnetic_order": "antiferromagnetic"}, "notes_on_the_results": {"notes": ["By Löwdin's projections, Cr1's d orbitals hold 5.09 electrons, and dxy + dx²−y² − (dxz + dyz)/2 − dz² is +0.01, with z along the axis of Vzz; Cr2's d orbitals hold 5.08 electrons, and dxy + dx²−y² − (dxz + dyz)/2 − dz² is +0.01, with z along the axis of Vzz. These counts move charge from anions to cations, so they compare only between sites with like neighbours, and to about 0.03 electron. A positive imbalance makes Vzz more positive, but uneven p orbitals, which aren't counted, often outweigh it.", "At Fe, a coarser mesh of k-points may change the gradient by up to a quarter, or by 0.04 × 10²¹ V/m² where it is small.", "Where the asymmetry is near 1, Vzz's sign and axis say little."]}, "run_times": {"this_property": ["r²SCAN single point with electric field gradients, 2 runs (18 atoms, spin-polarised): 45 s (384 k-points) and 54 s (750 k-points) on 16 vCPUs (AMD EPYC).", "r²SCAN single point (18 atoms, 384 k-points, spin-polarised): 52 s on 16 vCPUs (AMD EPYC).", "Together these used 40 vCPU-minutes."]}}